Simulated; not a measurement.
{"fragment": "C", "formula": "C", "covered_by": "I*, 6 in the cell, or 5.9 a nm²", "face": "Ru(0001)", "about": "Part of a network of reactions for the thermal atomic layer deposition of Ru on itself. The slab was cut from the crystal at rev-vdW-DF2's lattice (a = 2.711, c = 4.276 Å), and is 6.4 Å thick, with its lowest 50% of atoms held. In rev-vdW-DF2's tests of this slab with Cl, CO and an adatom, a finer k-mesh than the energies' moved an energy of adsorption by up to 0.01 eV (0.5%), a wider cell (where the site was the same) by 0.01 eV (0.6%), and more held layers by 0.07 eV (3.3%), where the percentages are of those energies' mean size.", "method": "Plane-wave PAW DFT in our DFT code. rev-vdW-DF2 made the structures and vibrations, from starts that learned potentials proposed, and r²SCAN+rVV10, optB88-vdW and RPBE are single points on those structures. optB88-vdW is close kin to rev-vdW-DF2, so their agreement shows little. RPBE has no dispersion, so it binds large fragments too weakly, to the slab and to each other. A star marks what is adsorbed. Energies are electronic, with no zero-point energy unless they say so. PET-MAD ran with D3 dispersion. The slab is Ru64, with its lowest 32 atoms held, in a cell of 1.02 nm² by 22.5 Å, with a dipole correction. Its k-mesh is 2×2 shifted for structures and 3×3 shifted for energies, which are extrapolated from a Gaussian smearing of 0.2 eV. Each energy had a search for lower electronic states. rev-vdW-DF2's also tested for a magnet, and the other methods have spin only where it found one. In a bond or a structure the slab's atoms are marked (s) and the layer's (l), and z is from the slab's highest atom under the layer alone. Atoms count as bonded within 1.22 times the sum of their covalent radii plus 0.1 Å, and hollows of different stacking aren't told apart. Wavenumbers are with the slab held still, so by the reduced mass the stretch of a bond to one of its atoms is too low, by up to about half where that atom is much the lighter. The layer is held still too, so the stretch of a heavy atom's bond to one of its light atoms can be several times too low. The layer's copies are spectators, and whatever the equation names is added to them. Every structure has that same count, which stay whole on the slab but are arranged anew, and its energy is taken against the layer alone, as its own search arranged it, which needn't be the lowest way. What is added can squeeze the spectators into the rest of a small cell, which can cost more than on a wide face at this coverage. Only a metal atom that is added, bare or in a complex, may bond to spectators, and not if one of its ligands is their like. Any other bond to one counts as another species, and so as another step. Whether such a layer would form, or last at a process's temperature, isn't tested here.", "the_layer_alone_in_rev-vdW-DF2": {"copies_by_their_bonds": {"I to 3 Ru": 6}}, "known_errors": ["Against 9 binding energies of H, O and small molecules on Ru, Rh and Ir, derived from measurements, the mean absolute error was 0.33 eV (29% of the mean size) in rev-vdW-DF2, 0.49 (43%) in r²SCAN+rVV10, 0.33 (29%) in optB88-vdW and 0.29 (25%) in RPBE. In rev-vdW-DF2, all of them were too strong. RPBE's error is mostly that of NH₃ and two alkanes, which it binds too weakly or not at all. In rev-vdW-DF2, 7 differences between them of over 0.2 eV (0.61 on average) were 25% off, and 100% had the right sign. So rev-vdW-DF2 missed our pass mark (0.2 eV and 25%, with differences under 50% off and 85% right in sign). Trends between faces are barely tested. No measured case had a halogen, a precursor or a large ligand, or was on Mo or a compound.", "That check is of clean faces. Among spectators only two values were checked, water's binding among O on Ru and CO's barrier to burning among O on Rh (with 0.44 of a layer, against the measured 0.5), and the mean absolute error was 0.18 eV (20% of the mean size) in rev-vdW-DF2, 0.33 (37%) in r²SCAN+rVV10, 0.18 (21%) in optB88-vdW and 0.27 (30%) in RPBE. These are too few for a pass.", "A lower arrangement may exist. A fragment that is no step's reactant has seldom had such a start.", "Of 161 random states and tops on covered faces, a search twice as long from another seed found one lower by over 0.1 eV for 29 (18%), by 1.12 eV at most, and only a higher one for 25. It found one for 1 of the 2 that had none.", "In 14 random cases with no spin in the narrower cells, VASP's r²SCAN+rVV10 gave the saddles' heights over their two ends within 0.008 eV of this program's on average (1.0% of their mean size), and 0.04 eV at worst."], "search": "The learned potential PET-MAD relaxed 56 starts, and then 32 changes to the lowest. Another learned potential relaxed the lowest again. DFT relaxed 5 of the proposed structures.", "reaction": "CH4(g) → C* + 2 H2(g)", "its_energy_eV": {"covered": {"rev-vdW-DF2": 1.78, "r²SCAN+rVV10": 1.86, "optB88-vdW": 1.81, "RPBE": 2.19, "range": "0.41 eV, 21% of their mean size (0.08 eV without RPBE)", "signs": "agree"}, "clean": {"rev-vdW-DF2": 1.1, "r²SCAN+rVV10": 1.13, "optB88-vdW": 1.15, "RPBE": 1.46}}, "rise_from_the_clean_face_eV": {"rev-vdW-DF2": 0.67, "r²SCAN+rVV10": 0.73, "optB88-vdW": 0.66, "RPBE": 0.73, "range": "0.07 eV, 10% of their mean size (0.07 eV without RPBE)", "signs": "agree"}, "in_rev-vdW-DF2": {"bonded": "C to 3 Ru", "bonded_on_the_clean_face": "C to 3 Ru", "bonds_to_the_slab_Å": {"C1–Ru(s)": [1.86, 1.93, 1.96]}, "bader_charge_e": -0.59, "work_function_eV": {"the_layer_alone": 4.43, "with_it": 4.59}, "wavenumbers_cm-1": "488 534 625", "to_the_nearest_spectators_Å": ["C1–I(l) 3.39", "C1–I(l) 3.60", "C1–I(l) 3.79"], "structure_Å": "C1 0.00 0.00 1.02; Ru(s) -1.33 -0.81 -0.01; Ru(s) 1.52 -0.81 0.09; Ru(s) 0.11 1.66 0.04; I(l) 1.85 -2.53 2.31; I(l) 0.01 3.40 2.23; I(l) 3.16 1.32 2.64"}, "run_times": ["a search for a fragment's layers with the learned potential PET-MAD (74 atoms): 681 s on 16 vCPUs (AMD EPYC).", "anneals by molecular dynamics, and relaxations with a learned potential, and not DFT (70 atoms): 118 s on one shared H100.", "relaxations with a learned potential, and not DFT, 2 runs (70 to 71 atoms): 1 to 2 s each on one shared H100.", "rev-vdW-DF2 relaxation of a slab in our DFT code, 9 runs (70 to 71 atoms): 32 to 159 s each on 16 vCPUs (AMD EPYC, Intel Xeon).", "rev-vdW-DF2 single point on a slab in our DFT code, with a search for lower electronic states, 3 runs (70 to 71 atoms): 19 to 248 s each on 16 vCPUs (AMD EPYC).", "a search for a fragment's poses with the learned potential PET-MAD (65 atoms): 33 s on 16 vCPUs (AMD EPYC).", "a search for a fragment's poses among spectators with the learned potential PET-MAD (71 atoms): 135 s on 16 vCPUs (AMD EPYC).", "r²SCAN+rVV10 single point on a slab in our DFT code, with a search for lower electronic states, 2 runs (70 to 71 atoms): 115 to 144 s each on 16 vCPUs (AMD EPYC).", "optB88-vdW single point on a slab in our DFT code, with a search for lower electronic states, 2 runs (70 to 71 atoms): 55 to 95 s each on 16 vCPUs (AMD EPYC, Intel Xeon).", "RPBE single point on a slab in our DFT code, with a search for lower electronic states, 2 runs (70 to 71 atoms): 43 to 138 s each on 16 vCPUs (AMD EPYC).", "rev-vdW-DF2 force constants of an adsorbate by finite differences in our DFT code (71 atoms): 73 s on 16 vCPUs (AMD EPYC)."]}